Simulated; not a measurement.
{"material": "Yb₃Ge₅ on c-BN(110)", "family": "contacts to nitride semiconductors", "design": {"semiconductor": "c-BN", "face": "(110)", "contact": "Yb3Ge5"}, "name": "Yb₃Ge₅ on c-BN(110)", "semiconductor": "c-BN", "semiconductor_face": "(110)", "contact": "Yb3Ge5", "contact_structure": "AlB₂ type with ordered vacancies", "contact_space_group": "P-62m", "spin": "none, so any magnetic order is left out", "terminating_element": null, "segregated_element": null, "method": "Periodic cells of alternating semiconductor and contact, each with two interfaces and its own orientation of the contact, which takes the strain. The learned potential PET-MAD chose each cell's endings and arrangement. Our DFT code then relaxed all but the semiconductor's middle in r²SCAN (PAW, 480 eV). A barrier joins r²SCAN's Fermi level to the bulk's HSE06 band edges through the electrostatic potential in that middle, with spin–orbit coupling in the valence edge. It and the interface energy are means of the cell's two interfaces. The interface energy is against the bulk semiconductor and the strained contact, whose strain energy is r²SCAN's, at the chemical potentials given, which are in the middle of any range that is left free, and against the pure element for any added atoms. What any stress in that crystal adds to their difference is taken out. The comparison with measurements doesn't test that strain energy. The interface energy with no reservoir has each cell at the potentials that favour it least, of those that the two crystals allow. A relaxation has settled once its forces are under 0.12 eV/Å and the next step promises under 0.03 eV, or once they are under 0.35 eV/Å and two steps have gained under 0.03 eV.", "check_against_measurements": {"summary": "This method failed its comparison with measurements on such contacts. Against published electron barriers of 13 contacts on GaN and AlN, it was 1.16 eV off (root mean square), though studies of n-type and p-type layers differ by more than that among themselves. Within one study, the difference between two contacts was 1.00 eV off, which is worse than the 0.42 eV of predicting none. AlGaN₂, BN, most compounds and interface energies are unchecked. That comparison came before the search was made to favour stoichiometric faces, and a rerun of most of its cases was still worse than predicting none. The calculated gaps of GaN and AlN are 3.15 and 5.61 eV, against a measured 3.43 (Liu et al., MRS Proceedings) and 6.02 (Physical Review B 82, 075208, 2010). So these values are this method's, and aren't known to be a real contact's.", "properties": {}}, "notes": ["every interface is clean and at 0 K; the search lets the outer 3 to 4 Å of each crystal mix, which for a reactive metal can take up most or all of the contact, as that may be only 11 Å thick", "the search is short and can miss the lowest arrangement, and the barriers have no image lowering or band bending", "the k-mesh is shifted to leave out the zone's centre, so states at a band's very edge aren't sampled; a negative barrier means that the Fermi level lies in the band, and its size is rough", "VASP supplied the band edges' small steps from the k-mesh to the true extrema, and the spin–orbit shift", "in choosing the cells, any more or less N than a stoichiometric face has was priced at whichever end of the semiconductor's range of chemical potentials favours it least"], "caution": "Some of these results are doubtful; see the notes after them.", "electron_barrier_eV": 1.87, "hole_barrier_eV": 3.91, "hse06_band_gap_eV": 5.78, "interface_energy_J_per_m2": 3.13, "interface_energy_with_no_reservoir_J_per_m2": 3.48, "values_are": "means over the cells", "cells_without_a_result": 0, "barrier_standard_error_eV": 0.16, "barrier_standard_error_is": "from the 0.27 eV by which such a contact's cells usually scatter", "chemical_potentials_against_the_elements_eV": {"B": -1.32, "N": -1.32, "Yb": -0.88, "Ge": -0.53}, "cells": [{"contact_face": "(11-20)", "contact_strains_percent": [5.8, 5.2], "area_angstrom2": 55.4, "formula": "B96Ge20N96Yb15", "electron_barrier_eV": 1.74, "hole_barrier_eV": 4.05, "interface_energy_J_per_m2": 3.0, "rough_electron_barriers_at_the_semiconductors_upper_and_lower_faces_from_the_field_in_its_middle_eV": [1.68, 1.79], "k_mesh": [6, 2, 1], "largest_force_eV_per_angstrom": 0.217, "relaxation_settled": false, "thickest_mixed_layer_angstrom": 0.0, "contact_atoms": 35, "contact_atoms_over_3.6_angstrom_from_the_semiconductors": 25, "structure_from_the_learned_potential": {"lattice_angstrom": [[2.555, 3.613, 0.0], [-10.22, 7.227, 0.0], [-4.57, 0.727, 37.786]], "species": ["Ge", "Ge", "Ge", "Ge", "Ge", "Yb", "Yb", "Yb", "N", "N", "N", "N", "N", "N", "B", "B", "B", "B", "B", "B", "N", "N", "N", "N", "N", "N", "B", "B", "B", "B", "B", "B", "N", "N", "N", "N", "N", "N", "B", "B", "B", "B", "B", "B", "N", "B", "N", "N", "N", "N", "N", "B", "B", "B", "B", "B", "N", "N", "N", "N", "N", "B", "B", "N", "B", "B", "B", "B", "N", "N", "N", "N", "N", "N", "B", "B", "B", "B", "B", "B", "N", "N", "N", "N", "N", "N", "B", "B", "B", "B", "B", "B", "N", "N", "N", "N", "N", "N", "B", "B", "B", "B", "B", "B", "N", "N", "N", "N", "N", "N", "B", "B", "B", "B", "B", "B", "N", "N", "N", "N", "N", "N", "B", "B", "B", "B", "B", "B", "N", "N", "N", "N", "N", "N", "B", "B", "B", "B", "B", "B", "B", "B", "B", "B", "B", "B", "N", "N", "N", "N", "N", "N", "B", "B", "B", "N", "B", "B", "N", "B", "N", "N", "N", "N", "B", "B", "B", "B", "B", "B", "N", "N", "N", "N", "N", "N", "B", "B", "B", "B", "B", "B", "N", "N", "N", "N", "N", "N", "B", "B", "B", "B", "B", "B", "N", "N", "N", "N", "N", "N", "Yb", "Yb", "Yb", "Ge", "Ge", "Ge", "Ge", "Ge", "Yb", "Yb", "Yb", "Ge", "Ge", "Ge", "Ge", "Ge", "Yb", "Yb", "Yb", "Ge", "Ge", "Ge", "Ge", "Ge", "Yb", "Yb", "Yb"], "cartesian_positions_angstrom": [[-3.141, 7.399, -14.633], [0.354, 4.898, -14.014], [-6.681, 9.826, -13.936], [-1.514, 6.25, -13.008], [-4.746, 8.519, -12.963], [-4.384, 5.651, -12.13], [-1.282, 3.332, -11.859], [-7.584, 7.714, -11.797], [-7.662, 9.806, -9.666], [-5.105, 6.194, -9.629], [-2.538, 2.597, -9.619], [-0.016, 2.593, -9.645], [-7.658, 6.246, -9.61], [-2.568, 6.208, -9.604], [-6.386, 5.552, -9.347], [1.275, 1.947, -9.352], [-1.282, 5.571, -9.342], [-6.377, 9.181, -9.344], [-3.826, 5.54, -9.323], [-1.278, 1.925, -9.314], [-3.835, 8.076, -8.336], [-1.273, 4.462, -8.331], [-6.384, 8.086, -8.338], [-8.954, 8.076, -8.341], [1.279, 4.45, -8.332], [-3.831, 4.45, -8.327], [-5.112, 7.202, -8.311], [-7.669, 10.803, -8.311], [-2.559, 7.189, -8.31], [-7.664, 7.2, -8.291], [-2.551, 3.581, -8.291], [0.0, 3.586, -8.302], [-5.114, 6.295, -7.032], [-7.664, 9.9, -7.039], [0.0, 2.682, -7.034], [-7.664, 6.297, -7.017], [-2.55, 2.679, -7.021], [-2.559, 6.29, -7.026], [-6.389, 5.405, -6.983], [-6.382, 9.015, -6.984], [1.275, 1.785, -6.983], [-1.276, 5.407, -6.976], [-3.837, 5.4, -6.976], [-1.275, 1.793, -6.975], [-6.389, 4.502, -5.752], [-5.107, 7.214, -5.726], [-1.277, 4.502, -5.746], [-6.386, 8.111, -5.753], [-8.939, 8.114, -5.748], [-1.274, 0.887, -5.754], [-3.836, 4.5, -5.745], [-7.664, 7.217, -5.726], [0.005, -0.011, -5.73], [-5.113, 3.601, -5.73], [0.001, 3.606, -5.725], [-2.553, 3.607, -5.724], [-5.11, 6.319, -4.468], [-7.666, 9.931, -4.473], [-0.0, 2.705, -4.471], [-7.665, 6.32, -4.471], [-2.555, 6.319, -4.471], [-1.275, 5.418, -4.452], [-6.386, 5.417, -4.455], [-2.555, 2.708, -4.471], [1.277, 1.803, -4.455], [-3.833, 5.417, -4.453], [-6.387, 9.029, -4.458], [-1.278, 1.803, -4.455], [-6.387, 8.13, -3.194], [-3.832, 4.517, -3.194], [-6.387, 4.517, -3.194], [-1.278, 4.517, -3.194], [-8.942, 8.13, -3.194], [-1.278, 0.903, -3.194], [-7.665, 7.227, -3.194], [-5.11, 3.613, -3.194], [-5.11, 7.227, -3.194], [-2.555, 3.613, -3.194], [-10.22, 7.227, -3.194], [0.0, 3.613, -3.194], [-7.665, 6.323, -1.916], [-2.555, 6.323, -1.916], [-5.11, 6.323, -1.916], [-2.555, 2.71, -1.916], [-7.665, 9.936, -1.916], [0.0, 2.71, -1.916], [-6.387, 9.033, -1.916], [-3.832, 5.42, -1.916], [-6.387, 5.42, -1.916], [-1.278, 5.42, -1.916], [1.278, 1.807, -1.916], [-1.278, 1.807, -1.916], [-6.387, 8.13, -0.639], [-3.832, 4.517, -0.639], [-6.387, 4.517, -0.639], [-1.278, 4.517, -0.639], [-8.942, 8.13, -0.639], [-1.278, 0.903, -0.639], [-7.665, 7.227, -0.639], [-5.11, 3.613, -0.639], [-5.11, 7.227, -0.639], [-2.555, 3.613, -0.639], [0.0, 0.0, -0.639], [0.0, 3.613, -0.639], [-7.665, 6.323, 0.639], [-2.555, 6.323, 0.639], [-5.11, 6.323, 0.639], [-2.555, 2.71, 0.639], [-7.665, 9.936, 0.639], [0.0, 2.71, 0.639], [-6.387, 9.033, 0.639], [-3.832, 5.42, 0.639], [-6.387, 5.42, 0.639], [-1.278, 5.42, 0.639], [-8.942, 9.033, 0.639], [-1.278, 1.807, 0.639], [-6.387, 8.13, 1.916], [-3.832, 4.517, 1.916], [-6.387, 4.517, 1.916], [-1.278, 4.517, 1.916], [-8.942, 8.13, 1.916], [-1.278, 0.903, 1.916], [-7.665, 7.227, 1.916], [-5.11, 3.613, 1.916], [-5.11, 7.227, 1.916], [-2.555, 3.613, 1.916], [-10.22, 7.227, 1.916], [0.0, 3.613, 1.916], [-7.665, 6.323, 3.194], [-2.555, 6.323, 3.194], [-5.11, 6.323, 3.194], [-2.555, 2.71, 3.194], [-7.665, 9.936, 3.194], [0.0, 2.71, 3.194], [-6.387, 9.033, 3.194], [-3.832, 5.42, 3.194], [-6.387, 5.42, 3.194], [-1.278, 5.42, 3.194], [1.278, 1.807, 3.194], [-1.278, 1.807, 3.194], [0.009, 3.61, 4.45], [-5.115, 3.611, 4.452], [-5.115, 7.22, 4.454], [-7.668, 7.222, 4.454], [0.001, -0.005, 4.454], [-2.555, 3.614, 4.454], [-3.838, 4.51, 4.467], [-1.272, 0.9, 4.467], [-1.271, 4.508, 4.468], [-8.945, 8.125, 4.47], [-6.397, 4.511, 4.471], [-6.391, 8.124, 4.471], [-1.28, 1.801, 5.723], [-3.839, 5.412, 5.72], [1.275, 1.798, 5.723], [-2.56, 6.304, 5.744], [-1.274, 5.414, 5.721], [-6.387, 5.414, 5.724], [0.002, 2.694, 5.74], [-6.392, 9.025, 5.727], [-5.114, 6.307, 5.745], [-2.556, 2.699, 5.744], [-7.67, 9.92, 5.749], [-7.667, 6.307, 5.752], [0.002, 3.6, 6.966], [-5.114, 3.6, 6.968], [0.001, -0.012, 6.977], [-2.557, 3.602, 6.974], [-7.67, 7.214, 6.982], [-5.121, 7.214, 6.977], [-1.277, 0.876, 7.022], [-1.276, 4.487, 7.016], [-3.838, 4.49, 7.014], [-8.942, 8.102, 7.019], [-6.397, 8.105, 7.026], [-6.396, 4.492, 7.028], [-1.285, 1.788, 8.292], [-1.272, 5.394, 8.296], [1.271, 1.772, 8.296], [-6.393, 9.009, 8.293], [-3.844, 5.392, 8.296], [-6.397, 5.396, 8.304], [-2.562, 6.257, 8.312], [-0.002, 2.651, 8.326], [-7.675, 9.88, 8.33], [-2.556, 2.671, 8.323], [-7.665, 6.27, 8.333], [-5.127, 6.272, 8.337], [-5.11, 3.732, 9.292], [-0.011, 3.744, 9.316], [-0.012, 0.143, 9.331], [-7.663, 7.363, 9.339], [-2.557, 3.77, 9.336], [-5.114, 7.36, 9.35], [-3.857, 4.404, 9.595], [1.263, 4.412, 9.61], [-1.27, 4.419, 9.61], [-8.942, 7.996, 9.626], [-3.826, 7.999, 9.63], [-6.388, 8.036, 9.641], [-6.646, 9.793, 11.845], [0.33, 5.073, 11.937], [-5.366, 4.014, 12.057], [0.69, 2.046, 12.859], [-2.51, 4.509, 12.961], [-7.657, 7.868, 13.94], [-4.308, 5.87, 14.176], [-0.88, 3.271, 14.359], [-1.302, 6.337, 15.397], [-4.688, 8.7, 15.361], [2.077, 3.871, 15.345], [-7.629, 8.213, 16.456], [-1.116, 3.482, 16.808], [-4.078, 5.57, 16.688], [-5.993, 6.781, 17.725], [0.682, 2.028, 17.74], [-6.435, 9.907, 18.902], [0.425, 5.038, 19.02], [-3.048, 7.497, 18.957], [-2.594, 4.459, 19.848], [-6.172, 7.034, 20.212], [0.994, 1.96, 20.244], [-0.918, 3.31, 21.332], [-4.272, 5.673, 21.27], [-1.328, 6.281, 22.547], [-4.673, 8.679, 22.42], [2.029, 3.934, 22.463]]}, "structure_relaxed_in_r2scan": {"lattice_angstrom": [[2.555, 3.613, 0.0], [-10.22, 7.227, 0.0], [-4.472, 0.768, 36.792]], "species": ["Ge", "Ge", "Ge", "Ge", "Ge", "Yb", "Yb", "Yb", "N", "N", "N", "N", "N", "N", "B", "B", "B", "B", "B", "B", "N", "N", "N", "N", "N", "N", "B", "B", "B", "B", "B", "B", "N", "N", "N", "N", "N", "N", "B", "B", "B", "B", "B", "B", "N", "B", "N", "N", "N", "N", "N", "B", "B", "B", "B", "B", "N", "N", "N", "N", "N", "B", "B", "N", "B", "B", "B", "B", "N", "N", "N", "N", "N", "N", "B", "B", "B", "B", "B", "B", "N", "N", "N", "N", "N", "N", "B", "B", "B", "B", "B", "B", "N", "N", "N", "N", "N", "N", "B", "B", "B", "B", "B", "B", "N", "N", "N", "N", "N", "N", "B", "B", "B", "B", "B", "B", "N", "N", "N", "N", "N", "N", "B", "B", "B", "B", "B", "B", "N", "N", "N", "N", "N", "N", "B", "B", "B", "B", "B", "B", "B", "B", "B", "B", "B", "B", "N", "N", "N", "N", "N", "N", "B", "B", "B", "N", "B", "B", "N", "B", "N", "N", "N", "N", "B", "B", "B", "B", "B", "B", "N", "N", "N", "N", "N", "N", "B", "B", "B", "B", "B", "B", "N", "N", "N", "N", "N", "N", "B", "B", "B", "B", "B", "B", "N", "N", "N", "N", "N", "N", "Yb", "Yb", "Yb", "Ge", "Ge", "Ge", "Ge", "Ge", "Yb", "Yb", "Yb", "Ge", "Ge", "Ge", "Ge", "Ge", "Yb", "Yb", "Yb", "Ge", "Ge", "Ge", "Ge", "Ge", "Yb", "Yb", "Yb"], "cartesian_positions_angstrom": [[-3.198, 7.416, -14.337], [0.439, 4.838, -13.554], [-6.815, 9.938, -13.57], [-1.558, 6.231, -12.641], [-4.83, 8.55, -12.577], [-4.496, 5.701, -11.998], [-1.354, 3.374, -11.672], [-7.669, 7.776, -11.607], [-7.664, 9.851, -9.625], [-5.096, 6.242, -9.589], [-2.538, 2.668, -9.583], [-0.032, 2.652, -9.616], [-7.647, 6.326, -9.565], [-2.571, 6.28, -9.554], [-6.392, 5.591, -9.404], [1.271, 1.962, -9.421], [-1.287, 5.592, -9.437], [-6.367, 9.187, -9.442], [-3.819, 5.588, -9.313], [-1.284, 1.967, -9.326], [-3.839, 8.122, -8.327], [-1.274, 4.512, -8.324], [-6.371, 8.125, -8.317], [-8.952, 8.115, -8.325], [1.276, 4.478, -8.324], [-3.829, 4.489, -8.296], [-5.108, 7.234, -8.349], [-7.659, 10.814, -8.366], [-2.563, 7.232, -8.337], [-7.657, 7.241, -8.329], [-2.546, 3.619, -8.329], [-0.011, 3.609, -8.347], [-5.106, 6.323, -7.025], [-7.663, 9.925, -7.035], [-0.004, 2.701, -7.032], [-7.661, 6.33, -7.016], [-2.552, 2.706, -7.022], [-2.555, 6.326, -7.013], [-6.388, 5.426, -7.013], [-6.379, 9.033, -7.02], [1.277, 1.799, -7.025], [-1.279, 5.425, -7.014], [-3.829, 5.424, -6.997], [-1.278, 1.8, -7.005], [-6.385, 4.515, -5.743], [-5.108, 7.226, -5.75], [-1.276, 4.514, -5.745], [-6.383, 8.127, -5.745], [-8.945, 8.126, -5.748], [-1.279, 0.895, -5.747], [-3.83, 4.513, -5.74], [-7.664, 7.227, -5.747], [0.002, -0.008, -5.758], [-5.109, 3.611, -5.745], [-0.002, 3.607, -5.754], [-2.552, 3.609, -5.747], [-5.109, 6.321, -4.469], [-7.666, 9.932, -4.473], [-0.002, 2.706, -4.472], [-7.665, 6.322, -4.467], [-2.552, 6.32, -4.467], [-1.276, 5.417, -4.468], [-6.388, 5.421, -4.468], [-2.553, 2.704, -4.469], [1.276, 1.802, -4.472], [-3.832, 5.418, -4.466], [-6.387, 9.031, -4.472], [-1.276, 1.801, -4.469], [-6.387, 8.13, -3.194], [-3.832, 4.517, -3.194], [-6.387, 4.517, -3.194], [-1.278, 4.517, -3.194], [-8.942, 8.13, -3.194], [-1.278, 0.903, -3.194], [-7.665, 7.227, -3.194], [-5.11, 3.613, -3.194], [-5.11, 7.227, -3.194], [-2.555, 3.613, -3.194], [-10.22, 7.227, -3.194], [0.0, 3.613, -3.194], [-7.665, 6.323, -1.916], [-2.555, 6.323, -1.916], [-5.11, 6.323, -1.916], [-2.555, 2.71, -1.916], [-7.665, 9.936, -1.916], [0.0, 2.71, -1.916], [-6.387, 9.033, -1.916], [-3.832, 5.42, -1.916], [-6.387, 5.42, -1.916], [-1.278, 5.42, -1.916], [1.278, 1.807, -1.916], [-1.278, 1.807, -1.916], [-6.387, 8.13, -0.639], [-3.832, 4.517, -0.639], [-6.387, 4.517, -0.639], [-1.278, 4.517, -0.639], [-8.942, 8.13, -0.639], [-1.278, 0.903, -0.639], [-7.665, 7.227, -0.639], [-5.11, 3.613, -0.639], [-5.11, 7.227, -0.639], [-2.555, 3.613, -0.639], [0.0, 0.0, -0.639], [0.0, 3.613, -0.639], [-7.665, 6.323, 0.639], [-2.555, 6.323, 0.639], [-5.11, 6.323, 0.639], [-2.555, 2.71, 0.639], [-7.665, 9.936, 0.639], [0.0, 2.71, 0.639], [-6.387, 9.033, 0.639], [-3.832, 5.42, 0.639], [-6.387, 5.42, 0.639], [-1.278, 5.42, 0.639], [-8.942, 9.033, 0.639], [-1.278, 1.807, 0.639], [-6.387, 8.13, 1.916], [-3.832, 4.517, 1.916], [-6.387, 4.517, 1.916], [-1.278, 4.517, 1.916], [-8.942, 8.13, 1.916], [-1.278, 0.903, 1.916], [-7.665, 7.227, 1.916], [-5.11, 3.613, 1.916], [-5.11, 7.227, 1.916], [-2.555, 3.613, 1.916], [-10.22, 7.227, 1.916], [0.0, 3.613, 1.916], [-7.665, 6.323, 3.194], [-2.555, 6.323, 3.194], [-5.11, 6.323, 3.194], [-2.555, 2.71, 3.194], [-7.665, 9.936, 3.194], [0.0, 2.71, 3.194], [-6.387, 9.033, 3.194], [-3.832, 5.42, 3.194], [-6.387, 5.42, 3.194], [-1.278, 5.42, 3.194], [1.278, 1.807, 3.194], [-1.278, 1.807, 3.194], [-0.001, 3.613, 4.469], [-5.112, 3.611, 4.465], [-5.112, 7.229, 4.467], [-7.669, 7.225, 4.47], [-0.004, -0.004, 4.472], [-2.557, 3.609, 4.469], [-3.836, 4.514, 4.469], [-1.279, 0.903, 4.473], [-1.282, 4.513, 4.468], [-8.946, 8.126, 4.473], [-6.388, 4.516, 4.473], [-6.39, 8.126, 4.47], [-1.282, 1.804, 5.754], [-3.839, 5.419, 5.746], [1.273, 1.798, 5.758], [-2.562, 6.322, 5.739], [-1.283, 5.417, 5.744], [-6.394, 5.424, 5.751], [-0.004, 2.703, 5.746], [-6.394, 9.034, 5.75], [-5.114, 6.325, 5.747], [-2.563, 2.707, 5.747], [-7.673, 9.932, 5.751], [-7.669, 6.323, 5.748], [-0.006, 3.61, 7.007], [-5.119, 3.614, 6.994], [-0.012, -0.006, 7.026], [-2.562, 3.618, 7.012], [-7.669, 7.229, 7.021], [-5.12, 7.237, 7.011], [-1.29, 0.899, 7.025], [-1.283, 4.516, 7.014], [-3.845, 4.517, 7.021], [-8.951, 8.116, 7.033], [-6.392, 8.134, 7.028], [-6.393, 4.518, 7.028], [-1.294, 1.811, 8.34], [-1.281, 5.425, 8.33], [1.269, 1.781, 8.368], [-6.397, 9.044, 8.347], [-3.85, 5.422, 8.338], [-6.392, 5.432, 8.347], [-2.57, 6.295, 8.29], [-0.008, 2.683, 8.327], [-7.688, 9.913, 8.324], [-2.566, 2.707, 8.32], [-7.66, 6.311, 8.324], [-5.119, 6.321, 8.332], [-5.119, 3.767, 9.309], [-0.02, 3.786, 9.346], [-0.032, 0.136, 9.431], [-7.663, 7.397, 9.401], [-2.563, 3.795, 9.396], [-5.12, 7.425, 9.379], [-3.861, 4.455, 9.584], [1.236, 4.485, 9.583], [-1.279, 4.482, 9.569], [-8.956, 8.028, 9.599], [-3.826, 8.064, 9.616], [-6.38, 8.114, 9.627], [-6.521, 10.02, 11.715], [0.572, 5.091, 11.932], [-5.106, 3.989, 11.891], [0.9, 2.165, 12.674], [-2.334, 4.56, 12.703], [-7.359, 7.903, 13.656], [-4.251, 5.939, 13.849], [-0.742, 3.336, 14.224], [-1.175, 6.385, 15.065], [-4.541, 8.731, 15.149], [2.255, 3.917, 15.094], [-7.54, 8.231, 16.133], [-1.303, 3.729, 16.685], [-3.885, 5.563, 16.364], [-5.834, 6.855, 17.372], [0.731, 2.205, 17.352], [-6.339, 9.983, 18.424], [0.583, 5.063, 18.608], [-3.004, 7.599, 18.541], [-2.52, 4.54, 19.2], [-6.253, 7.202, 19.854], [1.224, 1.908, 19.854], [-0.817, 3.345, 20.735], [-4.21, 5.744, 20.723], [-1.263, 6.355, 21.761], [-4.552, 8.689, 21.905], [2.004, 4.047, 21.932]]}}, {"contact_face": "(10-11)", "contact_strains_percent": [5.4, 5.2], "area_angstrom2": 55.4, "formula": "B96Ge19N96Yb14", "electron_barrier_eV": 1.96, "hole_barrier_eV": 3.82, "interface_energy_J_per_m2": 3.21, "k_mesh": [4, 4, 1], "largest_force_eV_per_angstrom": 0.347, "relaxation_settled": false, "thickest_mixed_layer_angstrom": 0.0, "contact_atoms": 33, "contact_atoms_over_3.6_angstrom_from_the_semiconductors": 23, "structure_from_the_learned_potential": {"lattice_angstrom": [[0.0, 7.227, 0.0], [-7.665, -3.613, 0.0], [1.425, 1.814, 38.159]], "species": ["Ge", "Yb", "Ge", "Ge", "Yb", "Ge", "Ge", "Yb", "Yb", "N", "N", "N", "N", "N", "N", "B", "B", "B", "B", "B", "B", "N", "N", "N", "N", "B", "N", "B", "N", "B", "B", "B", "B", "N", "N", "N", "N", "N", "N", "B", "B", "B", "B", "B", "B", "B", "N", "N", "N", "N", "B", "N", "N", "B", "B", "B", "B", "N", "N", "B", "N", "B", "N", "B", "N", "B", "N", "B", "B", "N", "N", "N", "N", "N", "N", "B", "B", "B", "B", "B", "B", "N", "N", "N", "N", "N", "N", "B", "B", "B", "B", "B", "B", "N", "N", "N", "N", "N", "N", "B", "B", "B", "B", "B", "B", "N", "N", "N", "N", "N", "N", "B", "B", "B", "B", "B", "B", "N", "N", "N", "N", "N", "N", "B", "B", "B", "B", "B", "B", "N", "N", "N", "N", "N", "N", "B", "B", "B", "B", "B", "B", "B", "B", "B", "B", "B", "B", "N", "N", "N", "N", "N", "N", "B", "B", "B", "N", "N", "B", "B", "N", "B", "N", "N", "N", "B", "B", "B", "B", "B", "B", "N", "N", "N", "N", "N", "N", "B", "B", "B", "B", "N", "B", "B", "N", "N", "N", "N", "N", "B", "B", "B", "B", "B", "B", "N", "N", "N", "N", "N", "N", "Yb", "Yb", "Ge", "Ge", "Yb", "Ge", "Ge", "Yb", "Ge", "Yb", "Ge", "Ge", "Yb", "Ge", "Ge", "Yb", "Ge", "Yb", "Ge", "Ge", "Yb", "Ge", "Ge", "Yb"], "cartesian_positions_angstrom": [[-6.543, -1.066, -15.342], [-1.86, 3.37, -15.005], [-5.024, 2.011, -14.355], [-4.778, 4.644, -14.361], [-0.082, 7.077, -13.863], [-2.903, 1.041, -13.165], [-2.865, 5.777, -13.153], [-5.67, -0.292, -12.174], [-3.89, 3.398, -11.648], [-5.114, -1.01, -9.651], [-7.658, -1.012, -9.642], [-5.097, 2.593, -9.615], [-2.575, 2.612, -9.611], [-7.662, 2.619, -9.579], [-2.541, -0.986, -9.579], [-1.28, 1.949, -9.365], [-1.277, 5.567, -9.34], [-6.399, 1.952, -9.339], [-6.393, -1.678, -9.348], [-3.81, -1.639, -9.337], [-3.826, 1.91, -9.309], [-1.274, 4.452, -8.337], [-6.385, 0.845, -8.338], [-1.28, 0.856, -8.342], [-6.385, -2.763, -8.331], [-0.002, 7.2, -8.315], [-3.828, 4.47, -8.332], [-7.664, -0.031, -8.328], [-3.834, 0.836, -8.316], [-2.552, -0.037, -8.308], [-2.554, 3.589, -8.3], [-5.113, -0.026, -8.298], [-5.102, 3.6, -8.288], [0.003, 2.691, -7.04], [-5.106, -0.931, -7.035], [-0.001, 6.306, -7.025], [-5.113, 2.692, -7.026], [-2.553, 2.694, -7.026], [-2.552, -0.926, -7.019], [-1.275, 5.407, -6.982], [-1.276, 1.796, -6.994], [-6.387, -1.818, -6.98], [-6.392, 1.8, -6.989], [-3.83, 1.8, -6.973], [-3.826, -1.817, -6.981], [0.002, 3.603, -5.737], [-1.275, 4.501, -5.747], [-6.39, 0.897, -5.755], [-3.835, 0.89, -5.746], [-6.39, -2.722, -5.748], [-7.669, -3.616, -5.736], [-1.28, 0.897, -5.754], [-3.831, 4.506, -5.749], [-5.114, -0.008, -5.735], [-5.109, 3.613, -5.729], [-2.551, -0.011, -5.728], [-2.554, 3.605, -5.728], [0.002, 2.703, -4.475], [-7.661, 2.707, -4.476], [-6.385, -1.81, -4.458], [-5.111, -0.908, -4.474], [-1.272, 5.419, -4.457], [-5.111, 2.707, -4.474], [-1.276, 1.804, -4.46], [-2.553, 2.705, -4.468], [-6.385, 1.804, -4.458], [-2.552, -0.911, -4.466], [-3.831, -1.808, -4.459], [-3.831, 1.807, -4.457], [-1.278, 4.517, -3.194], [-1.278, 0.903, -3.194], [-6.387, 0.903, -3.194], [-6.387, -2.71, -3.194], [-3.832, 0.903, -3.194], [-3.832, 4.517, -3.194], [0.0, 0.0, -3.194], [0.0, 3.613, -3.194], [-5.11, 3.613, -3.194], [-5.11, 0.0, -3.194], [-2.555, 3.613, -3.194], [-2.555, 0.0, -3.194], [0.0, 6.323, -1.916], [0.0, 2.71, -1.916], [-5.11, 2.71, -1.916], [-5.11, -0.903, -1.916], [-2.555, 2.71, -1.916], [-2.555, -0.903, -1.916], [-6.387, -1.807, -1.916], [-6.387, 1.807, -1.916], [-3.832, -1.807, -1.916], [-3.832, 1.807, -1.916], [-1.278, 5.42, -1.916], [-1.278, 1.807, -1.916], [-6.387, -2.71, -0.639], [-6.387, 0.903, -0.639], [-3.832, 4.517, -0.639], [-3.832, 0.903, -0.639], [-1.278, 4.517, -0.639], [-1.278, 0.903, -0.639], [-5.11, 0.0, -0.639], [-5.11, 3.613, -0.639], [-2.555, 0.0, -0.639], [-2.555, 3.613, -0.639], [0.0, 0.0, -0.639], [0.0, 3.613, -0.639], [-5.11, -0.903, 0.639], [-5.11, 2.71, 0.639], [-2.555, -0.903, 0.639], [-2.555, 2.71, 0.639], [-7.665, 2.71, 0.639], [-7.665, -0.903, 0.639], [-3.832, 1.807, 0.639], [-3.832, 5.42, 0.639], [-1.278, 1.807, 0.639], [-1.278, 5.42, 0.639], [-6.387, -1.807, 0.639], [-6.387, 1.807, 0.639], [-3.832, 0.903, 1.916], [-3.832, 4.517, 1.916], [-1.278, 0.903, 1.916], [-1.278, 4.517, 1.916], [-6.387, -2.71, 1.916], [-6.387, 0.903, 1.916], [-2.555, 3.613, 1.916], [-2.555, 0.0, 1.916], [0.0, 3.613, 1.916], [0.0, 7.227, 1.916], [-5.11, 0.0, 1.916], [-5.11, 3.613, 1.916], [-2.555, 2.71, 3.194], [-2.555, -0.903, 3.194], [0.0, 2.71, 3.194], [0.0, 6.323, 3.194], [-5.11, -0.903, 3.194], [-5.11, 2.71, 3.194], [-1.278, 5.42, 3.194], [-1.278, 1.807, 3.194], [-6.387, 1.807, 3.194], [-6.387, -1.807, 3.194], [-3.832, 1.807, 3.194], [-3.832, 5.42, 3.194], [-2.553, 3.611, 4.46], [-5.112, -0.002, 4.459], [-5.106, 3.615, 4.461], [0.001, 3.608, 4.454], [-7.667, -3.617, 4.457], [-2.559, -0.001, 4.459], [-6.392, -2.72, 4.466], [-6.393, 0.897, 4.47], [-1.28, 0.897, 4.474], [-3.836, 0.897, 4.464], [-3.828, 4.515, 4.468], [-1.274, 4.511, 4.472], [-1.281, 1.799, 5.734], [-6.388, -1.818, 5.73], [-3.833, 1.792, 5.728], [-2.558, 2.697, 5.748], [-5.106, 2.7, 5.751], [-1.276, 5.413, 5.732], [-6.384, 1.798, 5.734], [-5.112, -0.918, 5.749], [-3.83, -1.813, 5.73], [-7.668, -0.913, 5.748], [-7.665, 2.702, 5.75], [-2.551, -0.912, 5.751], [-2.557, 3.597, 6.978], [-2.558, -0.01, 6.989], [-7.664, -0.014, 6.988], [-7.662, -3.621, 6.989], [-5.112, -0.016, 6.986], [-5.11, 3.601, 6.995], [-3.837, 0.879, 7.018], [-1.279, 0.884, 7.036], [-3.829, 4.499, 7.026], [-1.28, 4.494, 7.029], [-6.388, 0.883, 7.028], [-6.387, -2.722, 7.039], [-1.29, 5.408, 8.286], [-3.843, 5.399, 8.3], [-1.276, 1.786, 8.305], [-3.845, 1.776, 8.307], [-2.558, 2.641, 8.324], [-6.392, 1.782, 8.32], [-6.395, -1.829, 8.326], [-2.564, -0.957, 8.336], [-5.117, 2.666, 8.347], [-7.675, 2.654, 8.335], [-5.122, -0.964, 8.346], [-0.006, 2.654, 8.342], [-2.564, 3.721, 9.312], [-5.116, 0.154, 9.339], [-2.587, 0.169, 9.332], [-7.666, -3.482, 9.342], [-7.666, 0.146, 9.34], [-5.119, 3.755, 9.371], [-3.852, 0.828, 9.58], [-6.4, 0.81, 9.577], [-3.821, 4.417, 9.609], [-1.297, 4.41, 9.62], [-6.404, -2.808, 9.634], [-1.281, 0.793, 9.651], [-2.501, 5.221, 11.646], [-0.716, 1.532, 12.18], [-3.482, 2.858, 13.159], [-3.523, 0.369, 13.159], [-6.302, 1.665, 13.856], [-1.596, -0.766, 14.352], [-1.364, 3.83, 14.352], [-4.506, -2.038, 15.003], [-7.497, -2.861, 15.343], [-2.896, 1.616, 16.101], [-5.998, 0.315, 16.638], [-5.917, 2.858, 16.785], [-1.16, 5.276, 17.272], [-4.139, -0.79, 17.901], [-3.963, 3.906, 18.018], [-7.123, -2.006, 18.476], [-2.474, 0.676, 19.077], [-5.482, 1.608, 19.682], [-0.993, 3.904, 20.136], [-0.811, 6.436, 20.248], [-3.784, 5.274, 20.882], [-6.697, -0.759, 21.361], [-6.622, 3.925, 21.521], [-2.047, 1.611, 22.057]]}, "structure_relaxed_in_r2scan": {"lattice_angstrom": [[0.0, 7.227, 0.0], [-7.665, -3.613, 0.0], [2.488, 1.782, 36.164]], "species": ["Ge", "Yb", "Ge", "Ge", "Yb", "Ge", "Ge", "Yb", "Yb", "N", "N", "N", "N", "N", "N", "B", "B", "B", "B", "B", "B", "N", "N", "N", "N", "B", "N", "B", "N", "B", "B", "B", "B", "N", "N", "N", "N", "N", "N", "B", "B", "B", "B", "B", "B", "B", "N", "N", "N", "N", "B", "N", "N", "B", "B", "B", "B", "N", "N", "B", "N", "B", "N", "B", "N", "B", "N", "B", "B", "N", "N", "N", "N", "N", "N", "B", "B", "B", "B", "B", "B", "N", "N", "N", "N", "N", "N", "B", "B", "B", "B", "B", "B", "N", "N", "N", "N", "N", "N", "B", "B", "B", "B", "B", "B", "N", "N", "N", "N", "N", "N", "B", "B", "B", "B", "B", "B", "N", "N", "N", "N", "N", "N", "B", "B", "B", "B", "B", "B", "N", "N", "N", "N", "N", "N", "B", "B", "B", "B", "B", "B", "B", "B", "B", "B", "B", "B", "N", "N", "N", "N", "N", "N", "B", "B", "B", "N", "N", "B", "B", "N", "B", "N", "N", "N", "B", "B", "B", "B", "B", "B", "N", "N", "N", "N", "N", "N", "B", "B", "B", "B", "N", "B", "B", "N", "N", "N", "N", "N", "B", "B", "B", "B", "B", "B", "N", "N", "N", "N", "N", "N", "Yb", "Yb", "Ge", "Ge", "Yb", "Ge", "Ge", "Yb", "Ge", "Yb", "Ge", "Ge", "Yb", "Ge", "Ge", "Yb", "Ge", "Yb", "Ge", "Ge", "Yb", "Ge", "Ge", "Yb"], "cartesian_positions_angstrom": [[-6.998, -1.123, -14.618], [-2.318, 3.221, -14.278], [-5.542, 1.8, -13.791], [-5.242, 4.547, -13.65], [-0.404, 7.028, -13.018], [-3.23, 0.879, -12.369], [-3.101, 5.65, -12.278], [-5.956, -0.398, -11.779], [-4.149, 3.283, -11.454], [-5.133, -0.932, -9.582], [-7.648, -0.965, -9.622], [-5.112, 2.635, -9.527], [-2.563, 2.654, -9.572], [-7.657, 2.662, -9.589], [-2.518, -0.917, -9.541], [-1.28, 1.988, -9.392], [-1.28, 5.619, -9.367], [-6.398, 1.983, -9.345], [-6.377, -1.654, -9.35], [-3.796, -1.679, -9.629], [-3.814, 1.854, -9.434], [-1.274, 4.5, -8.336], [-6.39, 0.888, -8.314], [-1.269, 0.911, -8.322], [-6.379, -2.727, -8.31], [0.002, 7.247, -8.345], [-3.828, 4.504, -8.35], [-7.663, 0.015, -8.346], [-3.828, 0.863, -8.307], [-2.545, -0.001, -8.344], [-2.568, 3.623, -8.353], [-5.106, -0.007, -8.334], [-5.086, 3.623, -8.322], [0.001, 2.721, -7.028], [-5.111, -0.901, -7.021], [0.007, 6.337, -7.017], [-5.11, 2.716, -7.014], [-2.562, 2.714, -7.021], [-2.543, -0.895, -7.012], [-1.273, 5.431, -7.008], [-1.281, 1.827, -7.012], [-6.385, -1.798, -7.0], [-6.385, 1.818, -7.001], [-3.836, 1.807, -7.011], [-3.823, -1.803, -7.048], [0.002, 3.617, -5.749], [-1.272, 4.52, -5.745], [-6.386, 0.905, -5.745], [-3.833, 0.904, -5.741], [-6.388, -2.708, -5.739], [-7.671, -3.603, -5.745], [-1.282, 0.913, -5.749], [-3.826, 4.52, -5.753], [-5.106, -0.001, -5.748], [-5.102, 3.618, -5.746], [-2.556, -0.0, -5.745], [-2.553, 3.613, -5.751], [0.003, 2.713, -4.47], [-7.662, 2.714, -4.47], [-6.384, -1.802, -4.466], [-5.108, -0.9, -4.468], [-1.276, 5.425, -4.466], [-5.112, 2.715, -4.468], [-1.277, 1.812, -4.468], [-2.556, 2.71, -4.468], [-6.386, 1.808, -4.467], [-2.552, -0.9, -4.465], [-3.829, -1.804, -4.473], [-3.835, 1.81, -4.467], [-1.278, 4.517, -3.194], [-1.278, 0.903, -3.194], [-6.387, 0.903, -3.194], [-6.387, -2.71, -3.194], [-3.832, 0.903, -3.194], [-3.832, 4.517, -3.194], [0.0, 0.0, -3.194], [0.0, 3.613, -3.194], [-5.11, 3.613, -3.194], [-5.11, 0.0, -3.194], [-2.555, 3.613, -3.194], [-2.555, 0.0, -3.194], [0.0, 6.323, -1.916], [0.0, 2.71, -1.916], [-5.11, 2.71, -1.916], [-5.11, -0.903, -1.916], [-2.555, 2.71, -1.916], [-2.555, -0.903, -1.916], [-6.387, -1.807, -1.916], [-6.387, 1.807, -1.916], [-3.832, -1.807, -1.916], [-3.832, 1.807, -1.916], [-1.278, 5.42, -1.916], [-1.278, 1.807, -1.916], [-6.387, -2.71, -0.639], [-6.387, 0.903, -0.639], [-3.832, 4.517, -0.639], [-3.832, 0.903, -0.639], [-1.278, 4.517, -0.639], [-1.278, 0.903, -0.639], [-5.11, 0.0, -0.639], [-5.11, 3.613, -0.639], [-2.555, 0.0, -0.639], [-2.555, 3.613, -0.639], [0.0, 0.0, -0.639], [0.0, 3.613, -0.639], [-5.11, -0.903, 0.639], [-5.11, 2.71, 0.639], [-2.555, -0.903, 0.639], [-2.555, 2.71, 0.639], [-7.665, 2.71, 0.639], [-7.665, -0.903, 0.639], [-3.832, 1.807, 0.639], [-3.832, 5.42, 0.639], [-1.278, 1.807, 0.639], [-1.278, 5.42, 0.639], [-6.387, -1.807, 0.639], [-6.387, 1.807, 0.639], [-3.832, 0.903, 1.916], [-3.832, 4.517, 1.916], [-1.278, 0.903, 1.916], [-1.278, 4.517, 1.916], [-6.387, -2.71, 1.916], [-6.387, 0.903, 1.916], [-2.555, 3.613, 1.916], [-2.555, 0.0, 1.916], [0.0, 3.613, 1.916], [0.0, 7.227, 1.916], [-5.11, 0.0, 1.916], [-5.11, 3.613, 1.916], [-2.555, 2.71, 3.194], [-2.555, -0.903, 3.194], [0.0, 2.71, 3.194], [0.0, 6.323, 3.194], [-5.11, -0.903, 3.194], [-5.11, 2.71, 3.194], [-1.278, 5.42, 3.194], [-1.278, 1.807, 3.194], [-6.387, 1.807, 3.194], [-6.387, -1.807, 3.194], [-3.832, 1.807, 3.194], [-3.832, 5.42, 3.194], [-2.555, 3.612, 4.47], [-5.108, 0.001, 4.469], [-5.109, 3.614, 4.47], [-0.001, 3.616, 4.466], [-7.668, -3.611, 4.466], [-2.561, 0.002, 4.472], [-6.389, -2.713, 4.465], [-6.386, 0.903, 4.469], [-1.281, 0.903, 4.468], [-3.836, 0.908, 4.467], [-3.832, 4.516, 4.466], [-1.279, 4.518, 4.466], [-1.283, 1.8, 5.749], [-6.391, -1.807, 5.742], [-3.834, 1.798, 5.751], [-2.557, 2.702, 5.744], [-5.112, 2.707, 5.745], [-1.279, 5.42, 5.744], [-6.388, 1.806, 5.748], [-5.116, -0.907, 5.746], [-3.832, -1.806, 5.746], [-7.67, -0.906, 5.742], [-7.663, 2.71, 5.742], [-2.555, -0.908, 5.748], [-2.56, 3.608, 7.009], [-2.561, -0.004, 7.042], [-7.671, 0.007, 7.0], [-7.664, -3.607, 7.002], [-5.11, 0.005, 7.009], [-5.11, 3.621, 7.01], [-3.838, 0.901, 7.016], [-1.277, 0.899, 7.022], [-3.832, 4.522, 7.015], [-1.286, 4.52, 7.014], [-6.393, 0.907, 7.024], [-6.385, -2.701, 7.024], [-1.302, 5.427, 8.323], [-3.822, 5.428, 8.349], [-1.274, 1.796, 8.336], [-3.84, 1.797, 8.344], [-2.555, 2.667, 8.307], [-6.389, 1.824, 8.347], [-6.385, -1.798, 8.348], [-2.56, -0.918, 8.345], [-5.117, 2.713, 8.329], [-7.676, 2.688, 8.314], [-5.115, -0.92, 8.339], [0.01, 2.697, 8.319], [-2.571, 3.671, 9.406], [-5.106, 0.202, 9.37], [-2.59, 0.139, 9.606], [-7.67, -3.46, 9.351], [-7.651, 0.175, 9.349], [-5.109, 3.795, 9.39], [-3.867, 0.89, 9.547], [-6.394, 0.857, 9.595], [-3.822, 4.457, 9.574], [-1.274, 4.438, 9.534], [-6.403, -2.772, 9.62], [-1.255, 0.87, 9.589], [-2.272, 5.102, 11.446], [-0.524, 1.388, 11.84], [-3.206, 2.714, 12.446], [-3.312, 0.238, 12.368], [-6.04, 1.582, 13.082], [-1.262, -0.878, 13.748], [-0.981, 3.606, 13.815], [-4.148, -2.194, 14.313], [-7.142, -2.879, 14.637], [-2.563, 1.463, 15.319], [-5.615, 0.173, 15.701], [-5.501, 2.744, 15.923], [-0.726, 5.198, 16.433], [-3.72, -0.915, 17.002], [-3.49, 3.736, 17.142], [-6.612, -2.154, 17.572], [-1.99, 0.55, 18.111], [-5.034, 1.443, 18.627], [-0.47, 3.734, 19.06], [-0.25, 6.313, 19.23], [-3.233, 5.203, 19.787], [-6.136, -0.91, 20.293], [-5.973, 3.753, 20.526], [-1.415, 1.449, 20.908]]}}, {"contact_face": "(10-11)", "contact_strains_percent": [5.4, 5.2], "area_angstrom2": 55.4, "formula": "B84Ge14N84Yb11", "electron_barrier_eV": 1.91, "hole_barrier_eV": 3.87, "interface_energy_J_per_m2": 3.2, "k_mesh": [4, 4, 1], "largest_force_eV_per_angstrom": 0.218, "relaxation_settled": false, "thickest_mixed_layer_angstrom": 0.0, "contact_atoms": 25, "contact_atoms_over_3.6_angstrom_from_the_semiconductors": 15, "structure_from_the_learned_potential": {"lattice_angstrom": [[0.0, 7.227, 0.0], [-7.665, -3.613, 0.0], [1.114, 1.816, 31.963]], "species": ["Ge", "Ge", "Yb", "Ge", "Ge", "Yb", "Yb", "N", "N", "N", "N", "N", "N", "B", "B", "B", "B", "B", "B", "N", "N", "N", "N", "N", "B", "B", "B", "B", "N", "B", "B", "N", "N", "N", "N", "N", "N", "B", "B", "B", "B", "B", "B", "N", "N", "N", "N", "N", "N", "B", "B", "B", "B", "B", "B", "N", "N", "N", "N", "N", "N", "B", "B", "B", "B", "B", "B", "N", "N", "N", "N", "N", "N", "B", "B", "B", "B", "B", "B", "N", "N", "N", "N", "N", "N", "B", "B", "B", "B", "B", "B", "N", "N", "N", "N", "N", "N", "B", "B", "B", "B", "B", "B", "N", "N", "N", "N", "N", "N", "B", "B", "B", "B", "B", "B", "B", "B", "B", "B", "N", "B", "B", "N", "N", "N", "N", "N", "B", "B", "B", "N", "B", "N", "B", "B", "N", "N", "N", "N", "B", "B", "B", "B", "B", "B", "N", "N", "N", "N", "N", "N", "B", "B", "B", "B", "N", "B", "B", "N", "N", "N", "N", "N", "B", "B", "B", "B", "B", "B", "N", "N", "N", "N", "N", "N", "Yb", "Yb", "Ge", "Ge", "Yb", "Ge", "Ge", "Yb", "Ge", "Yb", "Ge", "Ge", "Yb", "Ge", "Ge", "Yb", "Ge", "Yb"], "cartesian_positions_angstrom": [[-0.095, 1.132, -11.819], [-0.323, 5.73, -11.698], [-5.036, 3.324, -11.249], [-2.227, 2.121, -10.657], [-2.238, 4.601, -10.485], [-7.111, -0.275, -9.61], [-1.224, -0.164, -9.076], [-7.65, -0.994, -7.096], [-5.115, -0.999, -7.083], [-0.009, 6.213, -7.078], [-2.539, -0.998, -7.057], [-5.111, 2.628, -7.038], [-2.558, 2.615, -7.029], [-3.834, -1.656, -6.812], [-6.377, -1.666, -6.786], [-3.836, 1.97, -6.781], [-1.282, 1.983, -6.79], [-6.373, 1.967, -6.787], [-1.28, 5.543, -6.749], [-6.396, -2.753, -5.781], [-3.838, 4.482, -5.794], [-3.837, 0.858, -5.79], [-1.278, 0.869, -5.787], [-6.383, 0.866, -5.785], [-5.115, 3.599, -5.767], [-5.107, -0.014, -5.77], [-2.564, 3.587, -5.767], [-7.656, -0.007, -5.745], [-1.277, 4.458, -5.771], [-2.561, -0.009, -5.753], [-7.67, -3.622, -5.744], [0.005, 2.699, -4.481], [-5.114, -0.919, -4.488], [-5.112, 2.7, -4.479], [-0.004, 6.31, -4.483], [-2.555, -0.909, -4.481], [-2.564, 2.7, -4.474], [-3.831, -1.814, -4.442], [-6.389, -1.813, -4.436], [-3.837, 1.803, -4.439], [-1.28, 1.813, -4.432], [-6.385, 1.806, -4.432], [-1.283, 5.413, -4.428], [-1.278, 4.517, -3.194], [-1.278, 0.903, -3.194], [-6.387, 0.903, -3.194], [-6.387, -2.71, -3.194], [-3.832, 0.903, -3.194], [-3.832, 4.517, -3.194], [0.0, 0.0, -3.194], [0.0, 3.613, -3.194], [-5.11, 3.613, -3.194], [-5.11, 0.0, -3.194], [-2.555, 3.613, -3.194], [-2.555, 0.0, -3.194], [0.0, 6.323, -1.916], [0.0, 2.71, -1.916], [-5.11, 2.71, -1.916], [-5.11, -0.903, -1.916], [-2.555, 2.71, -1.916], [-2.555, -0.903, -1.916], [-6.387, -1.807, -1.916], [-6.387, 1.807, -1.916], [-3.832, -1.807, -1.916], [-3.832, 1.807, -1.916], [-1.278, 5.42, -1.916], [-1.278, 1.807, -1.916], [-6.387, -2.71, -0.639], [-6.387, 0.903, -0.639], [-3.832, 4.517, -0.639], [-3.832, 0.903, -0.639], [-1.278, 4.517, -0.639], [-1.278, 0.903, -0.639], [-5.11, 0.0, -0.639], [-5.11, 3.613, -0.639], [-2.555, 0.0, -0.639], [-2.555, 3.613, -0.639], [0.0, 0.0, -0.639], [0.0, 3.613, -0.639], [-5.11, -0.903, 0.639], [-5.11, 2.71, 0.639], [-2.555, -0.903, 0.639], [-2.555, 2.71, 0.639], [-7.665, 2.71, 0.639], [-7.665, -0.903, 0.639], [-3.832, 1.807, 0.639], [-3.832, 5.42, 0.639], [-1.278, 1.807, 0.639], [-1.278, 5.42, 0.639], [-6.387, -1.807, 0.639], [-6.387, 1.807, 0.639], [-3.832, 0.903, 1.916], [-3.832, 4.517, 1.916], [-1.278, 0.903, 1.916], [-1.278, 4.517, 1.916], [-6.387, -2.71, 1.916], [-6.387, 0.903, 1.916], [-2.555, 3.613, 1.916], [-2.555, 0.0, 1.916], [0.0, 3.613, 1.916], [0.0, 7.227, 1.916], [-5.11, 0.0, 1.916], [-5.11, 3.613, 1.916], [-2.555, 2.71, 3.194], [-2.555, -0.903, 3.194], [0.0, 2.71, 3.194], [0.0, 6.323, 3.194], [-5.11, -0.903, 3.194], [-5.11, 2.71, 3.194], [-1.278, 5.42, 3.194], [-1.278, 1.807, 3.194], [-6.387, 1.807, 3.194], [-6.387, -1.807, 3.194], [-3.832, 1.807, 3.194], [-3.832, 5.42, 3.194], [0.001, 0.004, 4.456], [-5.104, 0.004, 4.46], [-7.663, 0.005, 4.454], [-5.111, 3.619, 4.456], [-3.834, 4.518, 4.465], [-2.554, 3.617, 4.457], [-2.553, 0.004, 4.456], [-1.277, 4.518, 4.468], [-3.829, 0.909, 4.466], [-6.385, 0.906, 4.47], [-6.389, -2.706, 4.467], [-1.276, 0.905, 4.467], [-3.832, -1.814, 5.724], [-6.386, -1.81, 5.723], [-3.829, 1.8, 5.727], [0.002, 6.316, 5.751], [-6.389, 1.801, 5.729], [-5.109, -0.915, 5.751], [-1.275, 1.8, 5.728], [-1.274, 5.413, 5.73], [-2.553, 2.701, 5.753], [-5.112, 2.694, 5.74], [-7.663, -0.911, 5.748], [-2.554, -0.918, 5.746], [-5.107, 3.602, 6.967], [-7.668, -3.621, 6.987], [-5.11, -0.007, 6.98], [-2.553, -0.012, 6.982], [-0.001, 3.608, 6.981], [-2.552, 3.603, 6.993], [-3.833, 0.883, 7.016], [-1.278, 0.891, 7.027], [-6.386, -2.728, 7.021], [-3.832, 4.498, 7.02], [-6.388, 0.883, 7.028], [-1.277, 4.501, 7.034], [-6.384, -1.821, 8.286], [-6.393, 1.786, 8.297], [-3.835, -1.828, 8.295], [-3.829, 1.774, 8.312], [-5.114, 2.645, 8.314], [-1.28, 1.789, 8.321], [-1.279, 5.397, 8.321], [-5.112, -0.949, 8.328], [-7.665, 2.656, 8.34], [-7.663, -0.953, 8.329], [-2.557, 2.667, 8.34], [-2.554, -0.961, 8.34], [-5.111, 3.73, 9.302], [-2.556, 0.159, 9.336], [-5.097, 0.17, 9.332], [-0.009, 3.743, 9.346], [-0.01, 0.151, 9.342], [-2.557, 3.756, 9.364], [-3.826, 0.82, 9.583], [-1.275, 0.823, 9.588], [-3.851, 4.424, 9.606], [-6.38, -2.812, 9.632], [-1.271, 4.418, 9.635], [-6.399, 0.801, 9.655], [-5.163, -1.956, 11.616], [-6.962, 1.523, 12.167], [-4.157, 2.795, 13.021], [-4.164, 0.32, 13.204], [-1.348, 1.525, 13.786], [-6.078, 3.922, 14.225], [-6.288, -0.682, 14.371], [-3.128, 5.188, 14.93], [-0.119, 6.022, 15.31], [-4.75, 1.564, 16.075], [-1.63, 2.867, 16.588], [-1.688, 0.313, 16.712], [-6.466, -2.092, 17.254], [-3.582, 3.926, 17.789], [-3.628, -0.754, 17.915], [-0.522, 5.181, 18.434], [-5.158, 2.42, 19.206], [-2.152, 1.575, 19.573]]}, "structure_relaxed_in_r2scan": {"lattice_angstrom": [[0.0, 7.227, 0.0], [-7.665, -3.613, 0.0], [0.09, 1.814, 30.023]], "species": ["Ge", "Ge", "Yb", "Ge", "Ge", "Yb", "Yb", "N", "N", "N", "N", "N", "N", "B", "B", "B", "B", "B", "B", "N", "N", "N", "N", "N", "B", "B", "B", "B", "N", "B", "B", "N", "N", "N", "N", "N", "N", "B", "B", "B", "B", "B", "B", "N", "N", "N", "N", "N", "N", "B", "B", "B", "B", "B", "B", "N", "N", "N", "N", "N", "N", "B", "B", "B", "B", "B", "B", "N", "N", "N", "N", "N", "N", "B", "B", "B", "B", "B", "B", "N", "N", "N", "N", "N", "N", "B", "B", "B", "B", "B", "B", "N", "N", "N", "N", "N", "N", "B", "B", "B", "B", "B", "B", "N", "N", "N", "N", "N", "N", "B", "B", "B", "B", "B", "B", "B", "B", "B", "B", "N", "B", "B", "N", "N", "N", "N", "N", "B", "B", "B", "N", "B", "N", "B", "B", "N", "N", "N", "N", "B", "B", "B", "B", "B", "B", "N", "N", "N", "N", "N", "N", "B", "B", "B", "B", "N", "B", "B", "N", "N", "N", "N", "N", "B", "B", "B", "B", "B", "B", "N", "N", "N", "N", "N", "N", "Yb", "Yb", "Ge", "Ge", "Yb", "Ge", "Ge", "Yb", "Ge", "Yb", "Ge", "Ge", "Yb", "Ge", "Ge", "Yb", "Ge", "Yb"], "cartesian_positions_angstrom": [[0.517, 1.09, -11.178], [0.043, 5.579, -11.01], [-4.711, 3.085, -10.247], [-1.884, 2.067, -9.895], [-1.938, 4.494, -9.495], [-6.78, -0.348, -9.176], [-0.972, -0.237, -8.849], [-7.636, -0.942, -7.019], [-5.125, -0.954, -7.067], [0.007, 6.256, -6.968], [-2.55, -0.942, -7.01], [-5.111, 2.658, -7.054], [-2.584, 2.694, -6.98], [-3.826, -1.615, -6.838], [-6.386, -1.645, -6.776], [-3.824, 2.004, -6.805], [-1.304, 1.946, -7.024], [-6.378, 1.982, -6.803], [-1.297, 5.456, -6.914], [-6.386, -2.73, -5.761], [-3.837, 4.523, -5.776], [-3.835, 0.889, -5.778], [-1.278, 0.894, -5.787], [-6.378, 0.889, -5.761], [-5.104, 3.632, -5.79], [-5.107, 0.012, -5.784], [-2.557, 3.612, -5.78], [-7.663, -0.007, -5.773], [-1.274, 4.477, -5.76], [-2.542, 0.006, -5.788], [-7.682, -3.609, -5.765], [0.003, 2.707, -4.464], [-5.113, -0.898, -4.47], [-5.108, 2.716, -4.472], [-0.003, 6.323, -4.46], [-2.552, -0.901, -4.465], [-2.562, 2.711, -4.457], [-3.831, -1.794, -4.458], [-6.389, -1.802, -4.448], [-3.831, 1.814, -4.454], [-1.283, 1.809, -4.482], [-6.387, 1.818, -4.451], [-1.279, 5.417, -4.467], [-1.278, 4.517, -3.194], [-1.278, 0.903, -3.194], [-6.387, 0.903, -3.194], [-6.387, -2.71, -3.194], [-3.832, 0.903, -3.194], [-3.832, 4.517, -3.194], [0.0, 0.0, -3.194], [0.0, 3.613, -3.194], [-5.11, 3.613, -3.194], [-5.11, 0.0, -3.194], [-2.555, 3.613, -3.194], [-2.555, 0.0, -3.194], [0.0, 6.323, -1.916], [0.0, 2.71, -1.916], [-5.11, 2.71, -1.916], [-5.11, -0.903, -1.916], [-2.555, 2.71, -1.916], [-2.555, -0.903, -1.916], [-6.387, -1.807, -1.916], [-6.387, 1.807, -1.916], [-3.832, -1.807, -1.916], [-3.832, 1.807, -1.916], [-1.278, 5.42, -1.916], [-1.278, 1.807, -1.916], [-6.387, -2.71, -0.639], [-6.387, 0.903, -0.639], [-3.832, 4.517, -0.639], [-3.832, 0.903, -0.639], [-1.278, 4.517, -0.639], [-1.278, 0.903, -0.639], [-5.11, 0.0, -0.639], [-5.11, 3.613, -0.639], [-2.555, 0.0, -0.639], [-2.555, 3.613, -0.639], [0.0, 0.0, -0.639], [0.0, 3.613, -0.639], [-5.11, -0.903, 0.639], [-5.11, 2.71, 0.639], [-2.555, -0.903, 0.639], [-2.555, 2.71, 0.639], [-7.665, 2.71, 0.639], [-7.665, -0.903, 0.639], [-3.832, 1.807, 0.639], [-3.832, 5.42, 0.639], [-1.278, 1.807, 0.639], [-1.278, 5.42, 0.639], [-6.387, -1.807, 0.639], [-6.387, 1.807, 0.639], [-3.832, 0.903, 1.916], [-3.832, 4.517, 1.916], [-1.278, 0.903, 1.916], [-1.278, 4.517, 1.916], [-6.387, -2.71, 1.916], [-6.387, 0.903, 1.916], [-2.555, 3.613, 1.916], [-2.555, 0.0, 1.916], [0.0, 3.613, 1.916], [0.0, 7.227, 1.916], [-5.11, 0.0, 1.916], [-5.11, 3.613, 1.916], [-2.555, 2.71, 3.194], [-2.555, -0.903, 3.194], [0.0, 2.71, 3.194], [0.0, 6.323, 3.194], [-5.11, -0.903, 3.194], [-5.11, 2.71, 3.194], [-1.278, 5.42, 3.194], [-1.278, 1.807, 3.194], [-6.387, 1.807, 3.194], [-6.387, -1.807, 3.194], [-3.832, 1.807, 3.194], [-3.832, 5.42, 3.194], [0.001, 0.0, 4.467], [-5.111, -0.002, 4.472], [-7.664, 0.0, 4.466], [-5.111, 3.613, 4.468], [-3.834, 4.516, 4.469], [-2.556, 3.615, 4.468], [-2.557, -0.001, 4.468], [-1.277, 4.516, 4.47], [-3.833, 0.901, 4.465], [-6.388, 0.904, 4.47], [-6.388, -2.709, 4.468], [-1.278, 0.901, 4.469], [-3.834, -1.809, 5.749], [-6.384, -1.807, 5.745], [-3.832, 1.801, 5.744], [-0.002, 6.324, 5.748], [-6.385, 1.806, 5.748], [-5.109, -0.905, 5.755], [-1.283, 1.808, 5.745], [-1.279, 5.421, 5.746], [-2.556, 2.714, 5.749], [-5.108, 2.706, 5.746], [-7.668, -0.905, 5.744], [-2.554, -0.903, 5.75], [-5.109, 3.611, 7.017], [-7.665, -3.598, 7.001], [-5.108, 0.006, 7.035], [-2.558, 0.013, 7.006], [-0.0, 3.621, 6.997], [-2.557, 3.629, 7.011], [-3.83, 0.907, 7.012], [-1.278, 0.914, 7.025], [-6.385, -2.706, 7.015], [-3.836, 4.521, 7.021], [-6.392, 0.905, 7.023], [-1.277, 4.525, 7.025], [-6.372, -1.8, 8.322], [-6.391, 1.808, 8.327], [-3.846, -1.796, 8.341], [-3.831, 1.811, 8.334], [-5.113, 2.678, 8.314], [-1.284, 1.83, 8.344], [-1.283, 5.438, 8.338], [-5.111, -0.908, 8.341], [-7.676, 2.703, 8.318], [-7.666, -0.92, 8.311], [-2.551, 2.72, 8.329], [-2.555, -0.912, 8.33], [-5.094, 3.648, 9.474], [-2.564, 0.202, 9.358], [-5.085, 0.144, 9.56], [-0.006, 3.777, 9.335], [-0.016, 0.184, 9.352], [-2.563, 3.81, 9.39], [-3.806, 0.89, 9.532], [-1.279, 0.86, 9.602], [-3.843, 4.483, 9.562], [-6.399, -2.774, 9.531], [-1.266, 4.471, 9.613], [-6.417, 0.868, 9.572], [-5.387, -2.022, 11.402], [-7.181, 1.466, 11.776], [-4.424, 2.703, 12.087], [-4.46, 0.264, 12.527], [-1.649, 1.336, 12.924], [-6.344, 3.797, 13.64], [-6.784, -0.711, 13.773], [-3.556, 5.097, 14.224], [-0.556, 5.909, 14.485], [-5.189, 1.434, 15.264], [-2.075, 2.732, 15.582], [-2.235, 0.175, 15.764], [-6.964, -2.318, 16.316], [-4.046, 3.812, 16.872], [-4.227, -0.866, 17.093], [-1.046, 5.031, 17.36], [-5.673, 2.275, 18.128], [-2.697, 1.479, 18.4]]}}], "notes_on_the_results": {"notes": ["the relaxation of cells 1, 2 and 3 stopped before it had settled, so those values aren't a fully relaxed interface's", "the search could add or remove atoms at the chemical potentials given, as if from a reservoir, and the interface energy includes what that gained; had the two crystals been their only source, with pure elements left over, the same cells would give 3.48 J/m², or less if those elements reacted in turn", "the learned potential has this contact's own cell up to 6% from r²SCAN's, so its choice of cells is less sure"]}, "run_times": ["structure search with the learned potential PET-MAD, 3 runs (193 to 227 atoms): 688 to 1,165 s each on 16 vCPUs (AMD EPYC, Intel Xeon).", "r²SCAN relaxation in our DFT code, 3 runs (193 to 227 atoms): 1,217 to 4,864 s each on 16 vCPUs (AMD EPYC, Intel Xeon).", "r²SCAN single point in our DFT code, 3 runs (193 to 227 atoms): 367 to 1,095 s each on 16 vCPUs (AMD EPYC, Intel Xeon).", "r²SCAN relaxation of the bulk contact, strained and unstrained, in our DFT code, 3 runs (8 atoms): 419 to 744 s each on 4 vCPUs (Intel Xeon)."]}